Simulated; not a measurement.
{"formula": "PrRhGe", "space_group": "Pnma", "property": "Bader charges", "method": {"name": "r²SCAN, with Bader's analysis of the density", "program": "our DFT code", "known_error": "In our tests on ten compounds of lanthanides with 4f in the core, our DFT code's charge on the lanthanide was 0.03 to 0.08 e higher than VASP's, and no other element's differed by more."}, "notes": ["A Bader charge is not an oxidation state: in a salt it's usually smaller, and in an alloy it also counts how the atoms share the space.", "Our own script averages the atoms' charges, and gives any maximum of the density on a bond between two like atoms of a non-metal or metalloid to those atoms.", "Electrons between the atoms, as in an electride, count as an atom's unless the density has a maximum there.", "The remaining notes are on the crystal's structure and ground state.", "Pr is calculated as trivalent, with its 4f electrons held in the core, so their moment and levels are left out. Its PAW file is pslibrary's, regenerated with an added f projector that was set by agreement with VASP."], "caution": "The crystal's structure or ground state is in some doubt; see the notes after the results.", "values": {"mean_charges_e": {"Pr": 1.47, "Rh": -1.0, "Ge": -0.47}, "mean_basin_volumes_Å3": {"Pr": 19.9, "Rh": 21.6, "Ge": 19.4}}, "structure": {"cell": {"a": 7.274, "b": 4.522, "c": 7.416}, "sites": [["Pr", "4c", 0.0193, 0.25, 0.1941], ["Rh", "4c", 0.3177, 0.25, 0.9144], ["Ge", "4c", 0.1849, 0.25, 0.5896]], "relaxed_in": "r²SCAN", "starting_structure": "a calculated one from the Materials Project"}, "ground_state": {"method": "r²SCAN", "program": "our DFT code", "energy_above_hull_meV_per_atom": 28, "magnetic_order_without_4f_moments": "none"}, "notes_on_the_results": {"notes": ["The remaining notes are on the crystal's structure and ground state.", "Started from a learned potential's guess instead, DFT relaxes the crystal into another form, with space group Pnma and 20.14 Å³ per atom, which is 12 meV per atom lower.", "Another structure of this formula, one from the Materials Project in space group Pnma too but with its atoms arranged differently, lies 12 meV per atom below the crystal."]}, "run_times": {"this_property": ["Our DFT code, r²SCAN single point with Bader charges (12 atoms, 350 k-points): 63 s on 4 vCPUs (AMD EPYC)."]}}